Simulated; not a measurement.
{"formula": "Zr3NiPt2ZnGa2", "space_group": "Amm2", "property": "relaxed structure and formation energy", "method": {"name": "r²SCAN", "program": "dft", "known_error": "On alloys and other crystals with few anions or none in our tests, it missed measured formation enthalpies by 0.05 eV per atom and volumes by 1.5% on average. Its competing phases and elements may have used any of our builds. Put on one zero, their energies agreed within 0.13 meV per atom in nine of ten, but about one magnetic run in fifty ended in another state."}, "notes": ["A learned potential took the relaxation's first steps, and DFT finished it. No distortion of lower symmetry was looked for, except any that an order of spins or orbitals brings, so the crystal may be unstable against one.", "The values with spin–orbit coupling rest on a further run, with no atom moved. All the others leave it out.", "The hull is built from a list of measured and predicted phases of these elements, in the same method. Most of those were relaxed by a learned potential and then loosely by DFT, which in a few left the potential's cell as it was.", "In our tests the cohesive energies of 22 transition metals missed by 0.4 eV per atom on average, and a compound carries its elements' errors in proportion.", "The states at the Fermi level are averaged over about 0.1 eV.", "A label such as Zr1 counts that element's sites, in the structure's order.", "Our list of phases has no other structure of this formula, so none was compared."], "structure": {"cell": {"a": 3.438, "b": 12.354, "c": 7.145}, "sites": [["Zr", "2a", 0, 0, 0], ["Zr", "4d", 0, 0.1936, 0.4053], ["Ni", "2a", 0, 0, 0.6074], ["Pt", "4e", 0.5, 0.168, 0.1017], ["Zn", "2b", 0.5, 0, 0.3467], ["Ga", "4e", 0.5, 0.1255, 0.7286]], "relaxed_in": "r²SCAN", "before_relaxation": {"source": "a calculated one from the Open Quantum Materials Database", "space_group": "Amm2", "cell": {"a": 3.464, "b": 12.452, "c": 7.189}, "sites": [["Zr", "2a", 0, 0, 0], ["Zr", "4d", 0, 0.1948, 0.4036], ["Ni", "2a", 0, 0, 0.6066], ["Pt", "4e", 0.5, 0.168, 0.1007], ["Zn", "2b", 0.5, 0, 0.3465], ["Ga", "4e", 0.5, 0.1259, 0.7277]]}}, "values": {"formation_energy_eV_per_atom": -0.887, "energy_above_hull_meV_per_atom": 8, "cohesive_energy_eV_per_atom": 5.36, "band_gap_eV": 0.0, "states_at_fermi_level_per_eV_per_atom": 0.38, "unenhanced_sommerfeld_coefficient_mJ_per_K2_per_mol_of_atoms": 0.91, "density_g_per_cm3": 10.15, "volume_Å3_per_atom": 16.86, "magnetic_order": "none", "formation_energy_with_spin_orbit_eV_per_atom": -0.887, "band_gap_with_spin_orbit_eV": 0.0, "states_at_fermi_level_with_spin_orbit_per_eV_per_atom": 0.35, "dimensions_of_bonding": 3, "is_polar": true, "nearest_neighbours_Å": {"Ni–Ga": 2.47, "Ni–Zn": 2.53, "Pt–Ga": 2.71, "Zr–Pt": 2.79}, "neighbours": {"Zr1": "4 Pt at 2.79 Å, 1 Ni at 2.80 Å, 2 Zn at 3.02 Å, 4 Ga at 3.02 Å and 2 Zr at 3.44 Å", "Zr2": "4 Pt (2 at 2.79 and 2 at 2.80 Å), 1 Ni at 2.79 Å, 2 Zn at 2.97 Å, 4 Ga (2 at 3.00 and 2 at 3.09 Å) and 2 Zr at 3.44 Å", "Ni": "4 Ga at 2.47 Å, 2 Zn at 2.53 Å and 3 Zr (2 at 2.79 and 1 at 2.80 Å)", "Pt": "2 Ga at 2.71 and 2.72 Å, 1 Zn at 2.72 Å and 6 Zr (4 at 2.79 and 2 at 2.80 Å)", "Zn": "2 Ni at 2.53 Å, 2 Pt at 2.72 Å and 6 Zr (4 at 2.97 and 2 at 3.02 Å)", "Ga": "2 Ni at 2.47 Å, 2 Pt at 2.71 and 2.72 Å, 6 Zr (2 at 3.00, 2 at 3.02 and 2 at 3.09 Å) and 1 Ga at 3.10 Å"}, "shortest_distances_of_other_pairs_Å": {"Zn–Ga": 3.14, "Ni–Ni": 3.44, "Pt–Pt": 3.44, "Zn–Zn": 3.44}, "lowest_mixture_of_other_formulas": [{"formula": "ZrNiGa", "space_group": "P-62m", "share_of_atoms": 0.333, "formation_energy_eV_per_atom": -0.691, "structure_is_from": "the Materials Project"}, {"formula": "ZrPtGa", "space_group": "P-62c", "share_of_atoms": 0.333, "formation_energy_eV_per_atom": -1.08, "structure_is_from": "the Materials Project"}, {"formula": "ZrPtZn", "space_group": "Cmcm", "share_of_atoms": 0.333, "formation_energy_eV_per_atom": -0.914, "structure_is_from": "Alexandria"}], "energy_above_that_mixture_meV_per_atom": 8}, "notes_on_the_results": {"notes": ["The formation energy is relative to ω-Zr (lower in r²SCAN than its usual form), ferromagnetic fcc Ni, fcc Pt, hcp Zn and α-Ga.", "No lower state came from starting with parallel spins."]}, "run_times": {"relaxation_and_ground_state": ["The learned potential PET-OMat, first guess at the structure, which DFT may not use (9 atoms): 7 s on 4 vCPUs (AMD EPYC).", "r²SCAN single point, 5 runs (9 atoms): from 13 s (224 k-points, light settings) to 28 s (600 k-points) on 4 vCPUs (AMD EPYC), summing to 1.8 min.", "r²SCAN relaxation, 2 runs (9 atoms): 13 s (256 k-points, 5 steps) and 19 s (600 k-points, 4 steps) on 16 vCPUs (AMD EPYC).", "r²SCAN single point with band energies (9 atoms, 288 k-points, bands at 228 k-points): 18 s on 16 vCPUs (AMD EPYC).", "r²SCAN single point with density of states (9 atoms, 144 k-points, 1,152-point k-mesh for the density of states): 10 s on 16 vCPUs (AMD EPYC).", "r²SCAN+SOC single point with density of states (9 atoms, 144 k-points, 1,152-point k-mesh for the density of states): 39 s on 16 vCPUs (AMD EPYC).", "Together these used 34 vCPU-minutes."]}}